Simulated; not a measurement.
{"formula": "Sr2MgSbAs", "space_group": "Cmc2_1", "property": "large polarons", "method": {"name": "r²SCAN+rVV10, by Fröhlich's model and Feynman's solution of it, from the band masses, the Born charges and the vibrations at Γ, with the response to a field in r²SCAN", "program": "dft", "known_error": "In our tests on six simple semiconductors and halides, the electrons' coupling lay within 20% of the value that follows from measurements in five (listed by Devreese, arXiv:cond-mat/0004497) and was half of it in CuCl (whose measured phonon we took from memory), and holes, edges of d or f bands and compounds of Pb, Bi or Po weren't tested."}, "notes": ["Spin–orbit coupling is left out. Where an edge is made of the levels of Sb or As, other than s levels, it can change that carrier's mass severalfold, and the other values change with the mass.", "Masses are in electron masses, at the polar phonons' energy from each band edge, and α is the Fröhlich coupling. The model leaves out short-range forces, which can trap a carrier whatever its α.", "Here k is in the reciprocal vectors of the cell that is given.", "The remaining notes are on the crystal's structure and ground state.", "The gap in r²SCAN+rVV10 is typically 20 to 30% too narrow, by our tests."], "caution": "Some of these results are doubtful; see the notes after them.", "structure": {"cell": {"a": 4.555, "b": 17.025, "c": 8.041}, "sites": [["Sr", "4a", 0, 0.0393, 0], ["Sr", "4a", 0, 0.2129, 0.3603], ["Mg", "4a", 0, 0.403, 0.1572], ["Sb", "4a", 0, 0.4332, 0.7966], ["As", "4a", 0, 0.1697, 0.7377]], "relaxed_in": "r²SCAN+rVV10", "starting_structure": "a calculated one from the Open Quantum Materials Database"}, "values": {"electron_frohlich_coupling": 0.856, "electron_polaron_binding_meV": 20, "electron_polaron_mass_m_e": 0.41, "hole_frohlich_coupling": 1.07, "hole_polaron_binding_meV": 25, "hole_polaron_mass_m_e": 0.66, "mean_longitudinal_polar_phonon_meV": 23}, "ground_state": {"method": "r²SCAN+rVV10", "program": "dft", "energy_above_hull_meV_per_atom": 5, "magnetic_order": "none"}, "notes_on_the_results": {"notes": ["ε∞ is 7.99 and ε₀ is 13.8, and 1/ε∞ − 1/ε₀, as a mean over directions, is 0.0529. The longitudinal polar modes that screen most lie between 17 and 34 meV.", "Electrons, at the zone-boundary point k = (0, 1, 0): the conductivity mass is 0.34, and α uses ⟨√m⟩² = 0.42. Summed over the polar modes, α is 0.86, and with a mean phonon of 23 meV the length √(ħ/2mω) is 19.8 Å. The polaron is bound by 19.9 meV, and its mass is 0.41. With the band's anisotropy, the coupling is taken to add to the polaron's mass as α = 1.07 would in a round band. By direction and band, the masses run from about 0.15 to 1.0 or more, so one mass stands for them only roughly.", "Holes, at Γ: the conductivity mass is 0.50, and α uses ⟨√m⟩² = 0.66. Summed over the polar modes, α is 1.07, and with a mean phonon of 23 meV the length √(ħ/2mω) is 15.9 Å. The polaron is bound by 24.9 meV, and its mass is 0.66. With the band's anisotropy, the coupling is taken to add to the polaron's mass as α = 1.43 would in a round band. By direction and band, the masses run from about 0.20 to 1.5 or more, so one mass stands for them only roughly.", "With so narrow a calculated gap, ε∞ and a light band's mass can be far off, and the polarons' values with them."]}, "run_times": {"this_property": ["r²SCAN+rVV10 finite-difference Γ-point phonons with their ground state (10 atoms, 80 k-points): 96 s on 16 vCPUs (AMD EPYC).", "r²SCAN DFPT permittivity and Born charges with their ground state (10 atoms, 80 k-points, further k-points of its own for the field's response): 62 s on 16 vCPUs (AMD EPYC).", "r²SCAN+rVV10 single point with band energies, 2 runs (10 atoms, 45 k-points, bands at 56 k-points): 12 to 13 s each on 16 vCPUs (AMD EPYC).", "Together these used 49 vCPU-minutes."]}}